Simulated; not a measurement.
{"material": "amorphous Zr₀.₆Al₀.₄O₁.₈ on GaN", "family": "amorphous insulators on GaN and silicon carbide", "design": {"channel": "GaN", "host": "Zr", "guest": "Al", "share": 0.4, "nitrogen": 0}, "what": "one periodic stack of amorphous Zr₀.₆Al₀.₄O₁.₈ and GaN(0001), with two interfaces", "formula": "Al16Ga120Zr24H18N120O81", "method": "Quenched from the melt with the learned potential PET-MAD, and partly relaxed in r²SCAN with the channel's inner planes held. The barriers use this stack's line-up, HSE06 edges for the channel, and dielectric-dependent PBE0 edges for the vibrating glass. The channel is two mirrored halves, whose backs are capped with hydrogen and face each other across a gap.", "check_against_measurements": {"summary": "Barriers for holes were compared with 18 photoemission values from three groups, mostly of simple oxides on GaN. A change of insulator within one group's values was 0.63 eV off, against 1.03 eV for predicting no change, but among the metal oxides alone it was hardly better than predicting no change. Barriers for electrons failed the same check (1.6 eV off, no better than no change), and oxynitrides, the interface's own dipole and the other properties are unchecked.", "properties": {"barrier for holes": {"bar": "missed, with an error in a change of 0.63 eV, where 0.5 was allowed and predicting no change gives 1.03", "least_change_taken_as_resolved": "0.65 eV"}}, "failed": {"barrier for electrons": "an error in a change of 1.63 eV, against a bar of 0.50 and 1.60 for predicting no change"}}, "known_limit": "Against 12 measured cases on GaN and SiC, ten of this method's conduction edges were within about 0.8 eV, as often high as low. MgO's was about 3 eV too low, and that of an oxide of Al and Ti 1.5 eV too high. So a change in the barrier for electrons between insulators was no better than predicting none.", "caveats": ["By our own rule, a cell is partly crystallised if its cations' strongest Bragg peak is over half a perfect crystal's. Glassy ones have 0.15 to 0.4 of it, and some lie between.", "The hybrid's gaps of these glasses can miss those of real films by about 2 eV either way. Silica's is 9.9 eV against a measured 8.9 (Afanas'ev and Stesmans, 2000), and MgO's barriers on GaN are 2.3 eV for holes and 0.1 for electrons, against a measured 1.2 and 2.8 (Supardan and colleagues, 2019)."], "against_photoemission": "This very pair wasn't compared. In the check's ZrO₂ on GaN, the insulator's conduction edge over the channel's valence edge is 0.32 eV below one group's measured value, and the barrier for holes is 0.75 eV above one group's measured value. This design may miss by another amount.", "quench_ps": 13.8, "partly_crystallised": false, "strongest_bragg_peak_of_the_cations": 0.245, "barriers_ev": {"electrons": 1.919, "holes": 1.006}, "r2scan_gap_at_one_k_point_ev": 2.353, "largest_force_left_ev_angstrom": 0.076, "structure_from_learned_potential": {"lattice_angstrom": [[9.567, 5.524, 0.0], [-9.567, 5.524, 0.0], [0.0, 0.0, 45.517]], "sites_fractional": [["Ga", 0.003, 0.5059, 0.6157], ["Ga", 0.1702, 0.8508, 0.6145], ["Ga", 0.0009, 0.0098, 0.6186], ["Ga", 0.169, 0.3432, 0.6191], ["Ga", 0.3382, 0.6752, 0.6149], ["Ga", 0.3224, 0.1501, 0.6155], ["Ga", 0.4969, 0.4974, 0.6158], ["Ga", 0.6683, 0.8351, 0.6158], ["Ga", 0.5014, 0.0088, 0.6168], ["Ga", 0.6691, 0.3359, 0.6175], ["Ga", 0.832, 0.6698, 0.615], ["Ga", 0.8305, 0.1667, 0.6178], ["N", 0.1679, 0.6769, 0.603], ["N", 0.3401, 0.0007, 0.5985], ["N", 0.1682, 0.1751, 0.6037], ["N", 0.3325, 0.5039, 0.6022], ["N", 0.5052, 0.8424, 0.603], ["N", 0.4954, 0.3255, 0.6041], ["N", 0.6638, 0.6658, 0.6018], ["N", 0.8338, 0.0034, 0.6022], ["N", 0.6693, 0.1719, 0.6024], ["N", 0.8344, 0.5036, 0.6023], ["N", 0.9966, 0.8399, 0.6029], ["N", 0.9995, 0.3356, 0.6039], ["Ga", 0.1668, 0.6683, 0.5595], ["Ga", 0.3349, 0.0003, 0.5574], ["Ga", 0.1666, 0.168, 0.5601], ["Ga", 0.3327, 0.4996, 0.5594], ["Ga", 0.5013, 0.8355, 0.5596], ["Ga", 0.4996, 0.3316, 0.5601], ["Ga", 0.6661, 0.6667, 0.5591], ["Ga", 0.8338, 0.0007, 0.5597], ["Ga", 0.667, 0.1672, 0.5597], ["Ga", 0.8331, 0.4999, 0.5593], ["Ga", 0.9993, 0.8347, 0.5595], ["Ga", 0.9998, 0.3327, 0.5601], ["N", 0.0, 0.5, 0.5453], ["N", 0.1667, 0.8333, 0.5453], ["N", 0.0, 0.0, 0.5453], ["N", 0.1667, 0.3333, 0.5453], ["N", 0.3333, 0.6667, 0.5453], ["N", 0.3333, 0.1667, 0.5453], ["N", 0.5, 0.5, 0.5453], ["N", 0.6667, 0.8333, 0.5453], ["N", 0.5, 0.0, 0.5453], ["N", 0.6667, 0.3333, 0.5453], ["N", 0.8333, 0.6667, 0.5453], ["N", 0.8333, 0.1667, 0.5453], ["Ga", 0.0, 0.5, 0.5023], ["Ga", 0.1667, 0.8333, 0.5023], ["Ga", 0.0, 0.0, 0.5023], ["Ga", 0.1667, 0.3333, 0.5023], ["Ga", 0.3333, 0.6667, 0.5023], ["Ga", 0.3333, 0.1667, 0.5023], ["Ga", 0.5, 0.5, 0.5023], ["Ga", 0.6667, 0.8333, 0.5023], ["Ga", 0.5, 0.0, 0.5023], ["Ga", 0.6667, 0.3333, 0.5023], ["Ga", 0.8333, 0.6667, 0.5023], ["Ga", 0.8333, 0.1667, 0.5023], ["N", 0.1667, 0.6667, 0.4882], ["N", 0.3333, 1.0, 0.4882], ["N", 0.1667, 0.1667, 0.4882], ["N", 0.3333, 0.5, 0.4882], ["N", 0.5, 0.8333, 0.4882], ["N", 0.5, 0.3333, 0.4882], ["N", 0.6667, 0.6667, 0.4882], ["N", 0.8333, 1.0, 0.4882], ["N", 0.6667, 0.1667, 0.4882], ["N", 0.8333, 0.5, 0.4882], ["N", 0.0, 0.8333, 0.4882], ["N", 1.0, 0.3333, 0.4882], ["Ga", 0.1667, 0.6667, 0.4452], ["Ga", 0.3333, 1.0, 0.4452], ["Ga", 0.1667, 0.1667, 0.4452], ["Ga", 0.3333, 0.5, 0.4452], ["Ga", 0.5, 0.8333, 0.4452], ["Ga", 0.5, 0.3333, 0.4452], ["Ga", 0.6667, 0.6667, 0.4452], ["Ga", 0.8333, 1.0, 0.4452], ["Ga", 0.6667, 0.1667, 0.4452], ["Ga", 0.8333, 0.5, 0.4452], ["Ga", 0.0, 0.8333, 0.4452], ["Ga", 1.0, 0.3333, 0.4452], ["N", 0.0, 0.5, 0.4312], ["N", 0.1667, 0.8333, 0.4312], ["N", 0.0, 0.0, 0.4312], ["N", 0.1667, 0.3333, 0.4312], ["N", 0.3333, 0.6667, 0.4312], ["N", 0.3333, 0.1667, 0.4312], ["N", 0.5, 0.5, 0.4312], ["N", 0.6667, 0.8333, 0.4312], ["N", 0.5, 0.0, 0.4312], ["N", 0.6667, 0.3333, 0.4312], ["N", 0.8333, 0.6667, 0.4312], ["N", 0.8333, 0.1667, 0.4312], ["Ga", 0.0, 0.5, 0.3882], ["Ga", 0.1667, 0.8333, 0.3882], ["Ga", 0.0, 0.0, 0.3882], ["Ga", 0.1667, 0.3333, 0.3882], ["Ga", 0.3333, 0.6667, 0.3882], ["Ga", 0.3333, 0.1667, 0.3882], ["Ga", 0.5, 0.5, 0.3882], ["Ga", 0.6667, 0.8333, 0.3882], ["Ga", 0.5, 0.0, 0.3882], ["Ga", 0.6667, 0.3333, 0.3882], ["Ga", 0.8333, 0.6667, 0.3882], ["Ga", 0.8333, 0.1667, 0.3882], ["N", 0.1667, 0.6667, 0.3741], ["N", 0.3333, 1.0, 0.3741], ["N", 0.1667, 0.1667, 0.3741], ["N", 0.3333, 0.5, 0.3741], ["N", 0.5, 0.8333, 0.3741], ["N", 0.5, 0.3333, 0.3741], ["N", 0.6667, 0.6667, 0.3741], ["N", 0.8333, 1.0, 0.3741], ["N", 0.6667, 0.1667, 0.3741], ["N", 0.8333, 0.5, 0.3741], ["N", 0.0, 0.8333, 0.3741], ["N", 1.0, 0.3333, 0.3741], ["H", 0.3333, 1.0, 0.3517], ["H", 0.1667, 0.1667, 0.3517], ["H", 0.3333, 0.5, 0.3517], ["H", 0.5, 0.8333, 0.3517], ["H", 0.6667, 0.6667, 0.3517], ["H", 0.6667, 0.1667, 0.3517], ["H", 0.8333, 0.5, 0.3517], ["H", 0.0, 0.8333, 0.3517], ["H", 1.0, 0.3333, 0.3517], ["Ga", 0.001, 0.4995, 0.0001], ["Ga", 0.168, 0.8346, 0.9994], ["Ga", 0.0009, 0.9992, 0.0005], ["Ga", 0.1672, 0.335, 0.9993], ["Ga", 0.3345, 0.6656, 0.9996], ["Ga", 0.3302, 0.1647, 0.9998], ["Ga", 0.5028, 0.4964, 0.9991], ["Ga", 0.6687, 0.8289, 0.0039], ["Ga", 0.502, 0.9985, 0.0003], ["Ga", 0.6681, 0.3363, 0.0029], ["Ga", 0.8302, 0.6628, 0.999], ["Ga", 0.8358, 0.1687, 0.0019], ["N", 0.1695, 0.6682, 0.0135], ["N", 0.3372, 0.0013, 0.0138], ["N", 0.165, 0.1676, 0.0143], ["N", 0.3364, 0.5004, 0.0131], ["N", 0.4995, 0.8319, 0.0142], ["N", 0.4975, 0.3293, 0.0147], ["N", 0.6654, 0.6597, 0.0153], ["N", 0.8343, 0.0003, 0.0148], ["N", 0.667, 0.1661, 0.0143], ["N", 0.8373, 0.5023, 0.0146], ["N", 0.9975, 0.8304, 0.0134], ["N", 0.0026, 0.3344, 0.0147], ["Ga", 0.1673, 0.6672, 0.0566], ["Ga", 0.3339, 0.0005, 0.0568], ["Ga", 0.1665, 0.1671, 0.0569], ["Ga", 0.3341, 0.5001, 0.0565], ["Ga", 0.4991, 0.833, 0.0573], ["Ga", 0.499, 0.3328, 0.0572], ["Ga", 0.6665, 0.6644, 0.0576], ["Ga", 0.8343, 0.0005, 0.0576], ["Ga", 0.6665, 0.1662, 0.0574], ["Ga", 0.8347, 0.5013, 0.0572], ["Ga", 0.9994, 0.8326, 0.0565], ["Ga", 0.0011, 0.334, 0.0572], ["N", 0.0, 0.5, 0.0711], ["N", 0.1667, 0.8333, 0.0711], ["N", 0.0, 0.0, 0.0711], ["N", 0.1667, 0.3333, 0.0711], ["N", 0.3333, 0.6667, 0.0711], ["N", 0.3333, 0.1667, 0.0711], ["N", 0.5, 0.5, 0.0711], ["N", 0.6667, 0.8333, 0.0711], ["N", 0.5, 0.0, 0.0711], ["N", 0.6667, 0.3333, 0.0711], ["N", 0.8333, 0.6667, 0.0711], ["N", 0.8333, 0.1667, 0.0711], ["Ga", 0.0, 0.5, 0.1141], ["Ga", 0.1667, 0.8333, 0.1141], ["Ga", 0.0, 0.0, 0.1141], ["Ga", 0.1667, 0.3333, 0.1141], ["Ga", 0.3333, 0.6667, 0.1141], ["Ga", 0.3333, 0.1667, 0.1141], ["Ga", 0.5, 0.5, 0.1141], ["Ga", 0.6667, 0.8333, 0.1141], ["Ga", 0.5, 0.0, 0.1141], ["Ga", 0.6667, 0.3333, 0.1141], ["Ga", 0.8333, 0.6667, 0.1141], ["Ga", 0.8333, 0.1667, 0.1141], ["N", 0.1667, 0.6667, 0.1282], ["N", 0.3333, 1.0, 0.1282], ["N", 0.1667, 0.1667, 0.1282], ["N", 0.3333, 0.5, 0.1282], ["N", 0.5, 0.8333, 0.1282], ["N", 0.5, 0.3333, 0.1282], ["N", 0.6667, 0.6667, 0.1282], ["N", 0.8333, 1.0, 0.1282], ["N", 0.6667, 0.1667, 0.1282], ["N", 0.8333, 0.5, 0.1282], ["N", 0.0, 0.8333, 0.1282], ["N", 1.0, 0.3333, 0.1282], ["Ga", 0.1667, 0.6667, 0.1712], ["Ga", 0.3333, 1.0, 0.1712], ["Ga", 0.1667, 0.1667, 0.1712], ["Ga", 0.3333, 0.5, 0.1712], ["Ga", 0.5, 0.8333, 0.1712], ["Ga", 0.5, 0.3333, 0.1712], ["Ga", 0.6667, 0.6667, 0.1712], ["Ga", 0.8333, 1.0, 0.1712], ["Ga", 0.6667, 0.1667, 0.1712], ["Ga", 0.8333, 0.5, 0.1712], ["Ga", 0.0, 0.8333, 0.1712], ["Ga", 1.0, 0.3333, 0.1712], ["N", 0.0, 0.5, 0.1852], ["N", 0.1667, 0.8333, 0.1852], ["N", 0.0, 0.0, 0.1852], ["N", 0.1667, 0.3333, 0.1852], ["N", 0.3333, 0.6667, 0.1852], ["N", 0.3333, 0.1667, 0.1852], ["N", 0.5, 0.5, 0.1852], ["N", 0.6667, 0.8333, 0.1852], ["N", 0.5, 0.0, 0.1852], ["N", 0.6667, 0.3333, 0.1852], ["N", 0.8333, 0.6667, 0.1852], ["N", 0.8333, 0.1667, 0.1852], ["Ga", 0.0, 0.5, 0.2282], ["Ga", 0.1667, 0.8333, 0.2282], ["Ga", 0.0, 0.0, 0.2282], ["Ga", 0.1667, 0.3333, 0.2282], ["Ga", 0.3333, 0.6667, 0.2282], ["Ga", 0.3333, 0.1667, 0.2282], ["Ga", 0.5, 0.5, 0.2282], ["Ga", 0.6667, 0.8333, 0.2282], ["Ga", 0.5, 0.0, 0.2282], ["Ga", 0.6667, 0.3333, 0.2282], ["Ga", 0.8333, 0.6667, 0.2282], ["Ga", 0.8333, 0.1667, 0.2282], ["N", 0.1667, 0.6667, 0.2423], ["N", 0.3333, 1.0, 0.2423], ["N", 0.1667, 0.1667, 0.2423], ["N", 0.3333, 0.5, 0.2423], ["N", 0.5, 0.8333, 0.2423], ["N", 0.5, 0.3333, 0.2423], ["N", 0.6667, 0.6667, 0.2423], ["N", 0.8333, 1.0, 0.2423], ["N", 0.6667, 0.1667, 0.2423], ["N", 0.8333, 0.5, 0.2423], ["N", 0.0, 0.8333, 0.2423], ["N", 1.0, 0.3333, 0.2423], ["H", 0.3333, 1.0, 0.2647], ["H", 0.1667, 0.1667, 0.2647], ["H", 0.3333, 0.5, 0.2647], ["H", 0.5, 0.8333, 0.2647], ["H", 0.6667, 0.6667, 0.2647], ["H", 0.6667, 0.1667, 0.2647], ["H", 0.8333, 0.5, 0.2647], ["H", 0.0, 0.8333, 0.2647], ["H", 1.0, 0.3333, 0.2647], ["O", 0.8941, 0.724, 0.7469], ["O", 0.178, 0.3553, 0.9581], ["O", 0.708, 0.9186, 0.8652], ["Zr", 0.8547, 0.783, 0.7884], ["Al", 0.4158, 0.1513, 0.8841], ["Zr", 0.8136, 0.7919, 0.9286], ["O", 0.8078, 0.9304, 0.7611], ["O", 0.2217, 0.1277, 0.811], ["Zr", 0.7226, 0.5271, 0.7357], ["O", 0.0102, 0.5222, 0.6572], ["O", 0.5031, 0.2285, 0.7962], ["O", 0.8932, 0.2074, 0.8624], ["Al", 0.3377, 0.6117, 0.7394], ["Al", 0.0685, 0.3102, 0.8811], ["O", 0.0375, 0.4466, 0.8937], ["O", 0.318, 0.5033, 0.7686], ["O", 0.5042, 0.4907, 0.6551], ["Zr", 0.7464, 0.2669, 0.8661], ["O", 0.1487, 0.693, 0.9134], ["O", 0.99, 0.0044, 0.9596], ["O", 0.7828, 0.9648, 0.9227], ["O", 0.0229, 0.4983, 0.9605], ["O", 0.2913, 0.2093, 0.6841], ["O", 0.0421, 0.9534, 0.7748], ["Zr", 0.854, 0.4566, 0.8047], ["O", 0.3422, 0.6795, 0.6548], ["O", 0.3073, 0.9714, 0.8961], ["Al", 0.9278, 0.1046, 0.9419], ["Al", 0.811, 0.001, 0.6771], ["Al", 0.124, 0.1986, 0.6785], ["O", 0.0481, 0.5175, 0.7925], ["O", 0.9871, 0.0621, 0.6573], ["O", 0.2062, 0.7814, 0.6886], ["Zr", 0.5424, 0.0764, 0.8124], ["O", 0.5019, 0.4595, 0.959], ["O", 0.6067, 0.7214, 0.9101], ["Zr", 0.9602, 0.5852, 0.8878], ["Zr", 0.6472, 0.9532, 0.75], ["Al", 0.1773, 0.4634, 0.7927], ["O", 0.481, 0.0544, 0.6557], ["O", 0.2962, 0.1642, 0.9601], ["O", 0.7974, 0.6452, 0.9586], ["Zr", 0.0821, 0.734, 0.7286], ["Zr", 0.5121, 0.2087, 0.7484], ["Al", 0.857, 0.5188, 0.671], ["O", 0.3207, 0.9426, 0.8106], ["O", 0.4298, 0.7984, 0.8941], ["O", 0.6855, 0.3125, 0.7159], ["O", 0.8425, 0.1795, 0.9609], ["O", 0.7039, 0.12, 0.9009], ["O", 0.1674, 0.3617, 0.6609], ["O", 0.1784, 0.8699, 0.9608], ["O", 0.6441, 0.5954, 0.7023], ["Zr", 0.2878, 0.9947, 0.6849], ["Zr", 0.6461, 0.167, 0.6856], ["O", 0.3496, 0.6718, 0.9569], ["O", 0.9032, 0.5708, 0.7078], ["Zr", 0.1813, 0.9904, 0.9295], ["O", 0.5947, 0.0895, 0.7659], ["O", 0.74, 0.419, 0.7699], ["O", 0.1495, 0.7239, 0.8572], ["O", 0.1841, 0.6122, 0.7281], ["Zr", 0.1607, 0.5266, 0.9321], ["Zr", 0.6684, 0.1861, 0.938], ["O", 0.9393, 0.6766, 0.8091], ["Al", 0.3925, 0.2606, 0.8169], ["Zr", 0.1764, 0.7272, 0.811], ["Zr", 0.1968, 0.5779, 0.6814], ["Al", 0.7434, 0.7284, 0.6776], ["O", 0.276, 0.1788, 0.904], ["O", 0.0808, 0.2896, 0.7983], ["O", 0.2066, 0.9922, 0.6446], ["O", 0.8581, 0.4773, 0.8518], ["O", 0.2951, 0.6349, 0.8112], ["O", 0.168, 0.2878, 0.8532], ["Zr", 0.3286, 0.3336, 0.9336], ["Zr", 0.5001, 0.6196, 0.7984], ["O", 0.8026, 0.6278, 0.9022], ["O", 0.5352, 0.2294, 0.915], ["O", 0.4615, 0.0719, 0.7106], ["O", 0.8389, 0.8784, 0.7003], ["O", 0.8325, 0.6584, 0.6565], ["Al", 0.2169, 0.9951, 0.7839], ["O", 0.4751, 0.6254, 0.8524], ["O", 0.9967, 0.174, 0.9076], ["O", 0.6485, 0.6148, 0.7722], ["O", 0.743, 0.2546, 0.8205], ["O", 0.4188, 0.431, 0.8168], ["O", 0.6997, 0.8367, 0.656], ["O", 0.7915, 0.3952, 0.9071], ["O", 0.4868, 0.7626, 0.7526], ["Al", 0.5552, 0.7632, 0.8764], ["O", 0.4962, 0.4409, 0.9025], ["O", 0.9991, 0.8848, 0.9096], ["O", 0.5017, 0.3805, 0.7332], ["O", 0.7159, 0.3552, 0.6579], ["O", 0.9301, 0.0078, 0.8241], ["Al", 0.7522, 0.933, 0.8272], ["O", 0.0392, 0.158, 0.7127], ["Zr", 0.9815, 0.9807, 0.733], ["Zr", 0.6604, 0.461, 0.9275], ["Al", 0.2729, 0.804, 0.8866], ["O", 0.787, 0.1327, 0.6578], ["O", 0.5381, 0.1207, 0.8578], ["Al", 0.0866, 0.1676, 0.8203], ["O", 0.7042, 0.0274, 0.7076], ["O", 0.6853, 0.3469, 0.9626], ["O", 0.1167, 0.9254, 0.7135], ["O", 0.1663, 0.8037, 0.7694], ["O", 0.4246, 0.269, 0.8554], ["O", 0.6622, 0.8015, 0.9643], ["O", 0.6963, 0.7588, 0.8169], ["Al", 0.8214, 0.063, 0.8886], ["Zr", 0.5325, 0.8193, 0.9377], ["O", 0.5363, 0.9967, 0.9583], ["Zr", 0.3778, 0.4237, 0.8658], ["Zr", 0.4353, 0.425, 0.6943], ["O", 0.3419, 0.5334, 0.7058], ["O", 0.2509, 0.4271, 0.9023], ["O", 0.3131, 0.0959, 0.7544], ["O", 0.6262, 0.9515, 0.8075]]}, "structure_after_r2scan": {"lattice_angstrom": [[9.567, 5.524, 0.0], [-9.567, 5.524, 0.0], [0.0, 0.0, 45.517]], "sites_fractional": [["Ga", 0.0026, 0.5044, 0.6156], ["Ga", 0.1699, 0.8493, 0.6147], ["Ga", 0.0005, 0.0082, 0.6184], ["Ga", 0.1682, 0.3412, 0.6189], ["Ga", 0.3377, 0.6736, 0.615], ["Ga", 0.3231, 0.149, 0.6159], ["Ga", 0.4963, 0.4958, 0.6159], ["Ga", 0.6682, 0.8337, 0.6157], ["Ga", 0.501, 0.008, 0.6167], ["Ga", 0.6691, 0.3345, 0.6173], ["Ga", 0.8316, 0.6681, 0.6149], ["Ga", 0.83, 0.165, 0.6177], ["N", 0.1676, 0.6756, 0.603], ["N", 0.3394, 0.9997, 0.5985], ["N", 0.1685, 0.1734, 0.6037], ["N", 0.3322, 0.5026, 0.6022], ["N", 0.5049, 0.8412, 0.603], ["N", 0.4956, 0.3244, 0.604], ["N", 0.6635, 0.6644, 0.6018], ["N", 0.8335, 0.0021, 0.602], ["N", 0.6692, 0.1706, 0.6022], ["N", 0.8345, 0.5026, 0.6021], ["N", 0.9963, 0.8385, 0.6028], ["N", 0.999, 0.3344, 0.6037], ["Ga", 0.1669, 0.6683, 0.5596], ["Ga", 0.3348, 0.0003, 0.5575], ["Ga", 0.1668, 0.168, 0.5602], ["Ga", 0.3326, 0.4995, 0.5596], ["Ga", 0.5012, 0.8355, 0.5597], ["Ga", 0.4994, 0.3313, 0.5603], ["Ga", 0.6661, 0.6665, 0.5592], ["Ga", 0.8337, 0.0007, 0.5597], ["Ga", 0.667, 0.167, 0.5597], ["Ga", 0.8332, 0.4999, 0.5593], ["Ga", 0.9993, 0.8346, 0.5596], ["Ga", 0.9997, 0.3325, 0.5602], ["N", 0.0, 0.5, 0.5453], ["N", 0.1667, 0.8333, 0.5453], ["N", 0.0, 0.0, 0.5453], ["N", 0.1667, 0.3333, 0.5453], ["N", 0.3333, 0.6667, 0.5453], ["N", 0.3333, 0.1667, 0.5453], ["N", 0.5, 0.5, 0.5453], ["N", 0.6667, 0.8333, 0.5453], ["N", 0.5, 0.0, 0.5453], ["N", 0.6667, 0.3333, 0.5453], ["N", 0.8333, 0.6667, 0.5453], ["N", 0.8333, 0.1667, 0.5453], ["Ga", 0.0, 0.5, 0.5023], ["Ga", 0.1667, 0.8333, 0.5023], ["Ga", 0.0, 0.0, 0.5023], ["Ga", 0.1667, 0.3333, 0.5023], ["Ga", 0.3333, 0.6667, 0.5023], ["Ga", 0.3333, 0.1667, 0.5023], ["Ga", 0.5, 0.5, 0.5023], ["Ga", 0.6667, 0.8333, 0.5023], ["Ga", 0.5, 0.0, 0.5023], ["Ga", 0.6667, 0.3333, 0.5023], ["Ga", 0.8333, 0.6667, 0.5023], ["Ga", 0.8333, 0.1667, 0.5023], ["N", 0.1667, 0.6667, 0.4882], ["N", 0.3333, 1.0, 0.4882], ["N", 0.1667, 0.1667, 0.4882], ["N", 0.3333, 0.5, 0.4882], ["N", 0.5, 0.8333, 0.4882], ["N", 0.5, 0.3333, 0.4882], ["N", 0.6667, 0.6667, 0.4882], ["N", 0.8333, 1.0, 0.4882], ["N", 0.6667, 0.1667, 0.4882], ["N", 0.8333, 0.5, 0.4882], ["N", 0.0, 0.8333, 0.4882], ["N", 1.0, 0.3333, 0.4882], ["Ga", 0.1667, 0.6667, 0.4452], ["Ga", 0.3333, 1.0, 0.4452], ["Ga", 0.1667, 0.1667, 0.4452], ["Ga", 0.3333, 0.5, 0.4452], ["Ga", 0.5, 0.8333, 0.4452], ["Ga", 0.5, 0.3333, 0.4452], ["Ga", 0.6667, 0.6667, 0.4452], ["Ga", 0.8333, 1.0, 0.4452], ["Ga", 0.6667, 0.1667, 0.4452], ["Ga", 0.8333, 0.5, 0.4452], ["Ga", 0.0, 0.8333, 0.4452], ["Ga", 1.0, 0.3333, 0.4452], ["N", 0.0, 0.5, 0.4312], ["N", 0.1667, 0.8333, 0.4312], ["N", 0.0, 0.0, 0.4312], ["N", 0.1667, 0.3333, 0.4312], ["N", 0.3333, 0.6667, 0.4312], ["N", 0.3333, 0.1667, 0.4312], ["N", 0.5, 0.5, 0.4312], ["N", 0.6667, 0.8333, 0.4312], ["N", 0.5, 0.0, 0.4312], ["N", 0.6667, 0.3333, 0.4312], ["N", 0.8333, 0.6667, 0.4312], ["N", 0.8333, 0.1667, 0.4312], ["Ga", 0.0, 0.5, 0.3882], ["Ga", 0.1667, 0.8333, 0.3882], ["Ga", 0.0, 0.0, 0.3882], ["Ga", 0.1667, 0.3333, 0.3882], ["Ga", 0.3333, 0.6667, 0.3882], ["Ga", 0.3333, 0.1667, 0.3882], ["Ga", 0.5, 0.5, 0.3882], ["Ga", 0.6667, 0.8333, 0.3882], ["Ga", 0.5, 0.0, 0.3882], ["Ga", 0.6667, 0.3333, 0.3882], ["Ga", 0.8333, 0.6667, 0.3882], ["Ga", 0.8333, 0.1667, 0.3882], ["N", 0.1667, 0.6667, 0.3741], ["N", 0.3333, 1.0, 0.3741], ["N", 0.1667, 0.1667, 0.3741], ["N", 0.3333, 0.5, 0.3741], ["N", 0.5, 0.8333, 0.3741], ["N", 0.5, 0.3333, 0.3741], ["N", 0.6667, 0.6667, 0.3741], ["N", 0.8333, 1.0, 0.3741], ["N", 0.6667, 0.1667, 0.3741], ["N", 0.8333, 0.5, 0.3741], ["N", 0.0, 0.8333, 0.3741], ["N", 1.0, 0.3333, 0.3741], ["H", 0.3333, 1.0, 0.3517], ["H", 0.1667, 0.1667, 0.3517], ["H", 0.3333, 0.5, 0.3517], ["H", 0.5, 0.8333, 0.3517], ["H", 0.6667, 0.6667, 0.3517], ["H", 0.6667, 0.1667, 0.3517], ["H", 0.8333, 0.5, 0.3517], ["H", 0.0, 0.8333, 0.3517], ["H", 1.0, 0.3333, 0.3517], ["Ga", 0.9997, 0.4976, 0.9997], ["Ga", 0.1669, 0.8327, 0.999], ["Ga", 0.9997, 0.9973, 0.0004], ["Ga", 0.1662, 0.333, 0.9992], ["Ga", 0.3327, 0.6634, 0.9992], ["Ga", 0.3289, 0.1629, 0.9996], ["Ga", 0.5017, 0.4945, 0.9987], ["Ga", 0.6672, 0.8266, 0.0034], ["Ga", 0.5011, 0.9968, 0.9999], ["Ga", 0.6671, 0.3344, 0.0025], ["Ga", 0.8291, 0.6609, 0.9988], ["Ga", 0.835, 0.1671, 0.0016], ["N", 0.1682, 0.6663, 0.0133], ["N", 0.3362, 0.9996, 0.0135], ["N", 0.164, 0.1659, 0.0142], ["N", 0.3356, 0.4988, 0.013], ["N", 0.4982, 0.8299, 0.014], ["N", 0.4968, 0.3277, 0.0145], ["N", 0.6644, 0.6579, 0.0152], ["N", 0.8328, 0.9983, 0.0146], ["N", 0.6663, 0.1644, 0.0141], ["N", 0.8361, 0.5003, 0.0144], ["N", 0.9969, 0.829, 0.0133], ["N", 0.0017, 0.3328, 0.0146], ["Ga", 0.1671, 0.667, 0.0564], ["Ga", 0.3338, 0.0003, 0.0566], ["Ga", 0.1663, 0.167, 0.0569], ["Ga", 0.334, 0.4999, 0.0563], ["Ga", 0.4989, 0.8327, 0.0571], ["Ga", 0.4989, 0.3326, 0.057], ["Ga", 0.6664, 0.6643, 0.0574], ["Ga", 0.8341, 0.0003, 0.0574], ["Ga", 0.6663, 0.1661, 0.0572], ["Ga", 0.8345, 0.5011, 0.0571], ["Ga", 0.9992, 0.8324, 0.0564], ["Ga", 0.001, 0.3338, 0.0571], ["N", 0.0, 0.5, 0.0711], ["N", 0.1667, 0.8333, 0.0711], ["N", 0.0, 0.0, 0.0711], ["N", 0.1667, 0.3333, 0.0711], ["N", 0.3333, 0.6667, 0.0711], ["N", 0.3333, 0.1667, 0.0711], ["N", 0.5, 0.5, 0.0711], ["N", 0.6667, 0.8333, 0.0711], ["N", 0.5, 0.0, 0.0711], ["N", 0.6667, 0.3333, 0.0711], ["N", 0.8333, 0.6667, 0.0711], ["N", 0.8333, 0.1667, 0.0711], ["Ga", 0.0, 0.5, 0.1141], ["Ga", 0.1667, 0.8333, 0.1141], ["Ga", 0.0, 0.0, 0.1141], ["Ga", 0.1667, 0.3333, 0.1141], ["Ga", 0.3333, 0.6667, 0.1141], ["Ga", 0.3333, 0.1667, 0.1141], ["Ga", 0.5, 0.5, 0.1141], ["Ga", 0.6667, 0.8333, 0.1141], ["Ga", 0.5, 0.0, 0.1141], ["Ga", 0.6667, 0.3333, 0.1141], ["Ga", 0.8333, 0.6667, 0.1141], ["Ga", 0.8333, 0.1667, 0.1141], ["N", 0.1667, 0.6667, 0.1282], ["N", 0.3333, 1.0, 0.1282], ["N", 0.1667, 0.1667, 0.1282], ["N", 0.3333, 0.5, 0.1282], ["N", 0.5, 0.8333, 0.1282], ["N", 0.5, 0.3333, 0.1282], ["N", 0.6667, 0.6667, 0.1282], ["N", 0.8333, 1.0, 0.1282], ["N", 0.6667, 0.1667, 0.1282], ["N", 0.8333, 0.5, 0.1282], ["N", 0.0, 0.8333, 0.1282], ["N", 1.0, 0.3333, 0.1282], ["Ga", 0.1667, 0.6667, 0.1712], ["Ga", 0.3333, 1.0, 0.1712], ["Ga", 0.1667, 0.1667, 0.1712], ["Ga", 0.3333, 0.5, 0.1712], ["Ga", 0.5, 0.8333, 0.1712], ["Ga", 0.5, 0.3333, 0.1712], ["Ga", 0.6667, 0.6667, 0.1712], ["Ga", 0.8333, 1.0, 0.1712], ["Ga", 0.6667, 0.1667, 0.1712], ["Ga", 0.8333, 0.5, 0.1712], ["Ga", 0.0, 0.8333, 0.1712], ["Ga", 1.0, 0.3333, 0.1712], ["N", 0.0, 0.5, 0.1852], ["N", 0.1667, 0.8333, 0.1852], ["N", 0.0, 0.0, 0.1852], ["N", 0.1667, 0.3333, 0.1852], ["N", 0.3333, 0.6667, 0.1852], ["N", 0.3333, 0.1667, 0.1852], ["N", 0.5, 0.5, 0.1852], ["N", 0.6667, 0.8333, 0.1852], ["N", 0.5, 0.0, 0.1852], ["N", 0.6667, 0.3333, 0.1852], ["N", 0.8333, 0.6667, 0.1852], ["N", 0.8333, 0.1667, 0.1852], ["Ga", 0.0, 0.5, 0.2282], ["Ga", 0.1667, 0.8333, 0.2282], ["Ga", 0.0, 0.0, 0.2282], ["Ga", 0.1667, 0.3333, 0.2282], ["Ga", 0.3333, 0.6667, 0.2282], ["Ga", 0.3333, 0.1667, 0.2282], ["Ga", 0.5, 0.5, 0.2282], ["Ga", 0.6667, 0.8333, 0.2282], ["Ga", 0.5, 0.0, 0.2282], ["Ga", 0.6667, 0.3333, 0.2282], ["Ga", 0.8333, 0.6667, 0.2282], ["Ga", 0.8333, 0.1667, 0.2282], ["N", 0.1667, 0.6667, 0.2423], ["N", 0.3333, 1.0, 0.2423], ["N", 0.1667, 0.1667, 0.2423], ["N", 0.3333, 0.5, 0.2423], ["N", 0.5, 0.8333, 0.2423], ["N", 0.5, 0.3333, 0.2423], ["N", 0.6667, 0.6667, 0.2423], ["N", 0.8333, 1.0, 0.2423], ["N", 0.6667, 0.1667, 0.2423], ["N", 0.8333, 0.5, 0.2423], ["N", 0.0, 0.8333, 0.2423], ["N", 1.0, 0.3333, 0.2423], ["H", 0.3333, 1.0, 0.2647], ["H", 0.1667, 0.1667, 0.2647], ["H", 0.3333, 0.5, 0.2647], ["H", 0.5, 0.8333, 0.2647], ["H", 0.6667, 0.6667, 0.2647], ["H", 0.6667, 0.1667, 0.2647], ["H", 0.8333, 0.5, 0.2647], ["H", 0.0, 0.8333, 0.2647], ["H", 1.0, 0.3333, 0.2647], ["O", 0.8922, 0.7222, 0.7466], ["O", 0.1749, 0.3501, 0.958], ["O", 0.705, 0.9102, 0.8652], ["Zr", 0.8535, 0.7807, 0.7886], ["Al", 0.4132, 0.1445, 0.884], ["Zr", 0.8099, 0.7854, 0.9285], ["O", 0.8041, 0.9237, 0.7605], ["O", 0.2186, 0.1207, 0.8106], ["Zr", 0.7213, 0.5244, 0.7359], ["O", 0.0094, 0.521, 0.657], ["O", 0.5016, 0.2235, 0.7962], ["O", 0.89, 0.1976, 0.8619], ["Al", 0.3347, 0.6061, 0.7394], ["Al", 0.065, 0.3021, 0.8808], ["O", 0.0325, 0.4381, 0.8933], ["O", 0.3148, 0.497, 0.7684], ["O", 0.5021, 0.4871, 0.6551], ["Zr", 0.7458, 0.261, 0.8657], ["O", 0.1445, 0.6849, 0.9128], ["O", 0.9865, 0.9985, 0.9595], ["O", 0.7793, 0.9586, 0.9226], ["O", 0.0189, 0.4933, 0.9601], ["O", 0.2886, 0.2075, 0.6835], ["O", 0.0412, 0.9496, 0.7743], ["Zr", 0.85, 0.4504, 0.8043], ["O", 0.3407, 0.6772, 0.6548], ["O", 0.3033, 0.9644, 0.8956], ["Al", 0.9244, 0.0982, 0.9418], ["Al", 0.8103, 0.9978, 0.6771], ["Al", 0.1211, 0.1963, 0.6784], ["O", 0.0434, 0.5101, 0.7919], ["O", 0.9857, 0.0599, 0.657], ["O", 0.2052, 0.7791, 0.6888], ["Zr", 0.54, 0.0704, 0.8122], ["O", 0.498, 0.4548, 0.9588], ["O", 0.6023, 0.7149, 0.9101], ["Zr", 0.9556, 0.5786, 0.8877], ["Zr", 0.6439, 0.9473, 0.7498], ["Al", 0.1727, 0.4558, 0.7924], ["O", 0.4801, 0.0547, 0.6552], ["O", 0.2928, 0.1582, 0.9599], ["O", 0.7956, 0.6408, 0.9586], ["Zr", 0.0802, 0.7304, 0.7286], ["Zr", 0.512, 0.2054, 0.7485], ["Al", 0.855, 0.515, 0.6712], ["O", 0.3185, 0.9365, 0.8104], ["O", 0.4264, 0.7921, 0.8937], ["O", 0.6841, 0.3106, 0.7151], ["O", 0.8394, 0.1733, 0.9606], ["O", 0.7009, 0.1144, 0.9004], ["O", 0.1631, 0.3584, 0.6605], ["O", 0.1756, 0.8621, 0.9601], ["O", 0.6432, 0.5916, 0.7023], ["Zr", 0.2861, 0.9924, 0.6854], ["Zr", 0.6452, 0.1632, 0.6855], ["O", 0.3444, 0.6665, 0.9566], ["O", 0.9015, 0.5677, 0.7078], ["Zr", 0.1781, 0.9838, 0.9291], ["O", 0.5909, 0.0829, 0.7659], ["O", 0.7355, 0.4109, 0.7694], ["O", 0.1462, 0.7175, 0.857], ["O", 0.182, 0.6079, 0.7279], ["Zr", 0.1558, 0.518, 0.9318], ["Zr", 0.6669, 0.1816, 0.9376], ["O", 0.937, 0.6711, 0.8082], ["Al", 0.389, 0.2526, 0.8168], ["Zr", 0.1722, 0.7205, 0.8109], ["Zr", 0.1953, 0.5761, 0.6815], ["Al", 0.7416, 0.7246, 0.6775], ["O", 0.2727, 0.1726, 0.9037], ["O", 0.0776, 0.2815, 0.7975], ["O", 0.2054, 0.9881, 0.6448], ["O", 0.8569, 0.4718, 0.8513], ["O", 0.2896, 0.627, 0.8108], ["O", 0.1638, 0.2795, 0.8527], ["Zr", 0.3249, 0.3264, 0.9336], ["Zr", 0.4976, 0.6116, 0.7984], ["O", 0.7978, 0.621, 0.902], ["O", 0.5313, 0.2232, 0.9149], ["O", 0.4617, 0.0699, 0.7103], ["O", 0.8387, 0.8747, 0.6998], ["O", 0.8305, 0.6543, 0.6563], ["Al", 0.2153, 0.9892, 0.7833], ["O", 0.4711, 0.6175, 0.8524], ["O", 0.9928, 0.167, 0.9075], ["O", 0.6465, 0.6101, 0.772], ["O", 0.7408, 0.249, 0.8202], ["O", 0.4163, 0.4232, 0.8167], ["O", 0.6994, 0.8335, 0.6557], ["O", 0.7874, 0.3893, 0.9067], ["O", 0.4843, 0.757, 0.7521], ["Al", 0.5512, 0.755, 0.8764], ["O", 0.492, 0.4346, 0.9023], ["O", 0.9954, 0.8795, 0.9095], ["O", 0.5001, 0.3762, 0.733], ["O", 0.7159, 0.3524, 0.6575], ["O", 0.9262, 0.9978, 0.8226], ["Al", 0.7493, 0.9265, 0.8273], ["O", 0.0341, 0.1531, 0.7123], ["Zr", 0.979, 0.9763, 0.733], ["Zr", 0.6561, 0.4547, 0.9272], ["Al", 0.2687, 0.7966, 0.8864], ["O", 0.7857, 0.1288, 0.6575], ["O", 0.5368, 0.1163, 0.8577], ["Al", 0.0828, 0.1596, 0.8197], ["O", 0.7017, 0.0219, 0.7074], ["O", 0.6826, 0.3412, 0.9622], ["O", 0.1145, 0.9218, 0.7135], ["O", 0.1647, 0.7993, 0.7692], ["O", 0.4192, 0.2605, 0.8552], ["O", 0.6572, 0.795, 0.964], ["O", 0.6926, 0.753, 0.8166], ["Al", 0.8173, 0.0555, 0.8886], ["Zr", 0.5273, 0.8129, 0.9374], ["O", 0.5348, 0.9924, 0.9581], ["Zr", 0.3732, 0.4152, 0.8657], ["Zr", 0.4343, 0.4217, 0.6945], ["O", 0.3407, 0.5302, 0.7056], ["O", 0.2456, 0.4183, 0.9019], ["O", 0.3129, 0.0908, 0.754], ["O", 0.6246, 0.9466, 0.8076]]}, "definitions": "The barrier for holes is the channel's valence edge less the insulator's, and that for electrons is the insulator's conduction edge less the channel's. By our own rule, the glass's valence edge passes over one filled level for every 20 anions, which in oxides usually puts it 0.2 to 0.7 eV under the highest, and with nitrogen can put it further. Its conduction edge passes over up to as many empty levels that are spread over fewer than ten atoms.", "run_times": ["r²SCAN and HSE06 on the channel's crystal (4 atoms): 11 s on 16 vCPUs (Intel Xeon).", "melt, quench and vibrations of the glass with PET-MAD, 6 runs (112 atoms): 2,454 to 3,212 s each on 4 vCPUs (AMD EPYC).", "r²SCAN relaxation of the glass in the DFT code, 6 runs (112 atoms): 98 to 473 s each on 16 vCPUs (AMD EPYC, Intel Xeon).", "levels of the glass in the DFT code, once with HSE06 and twice with dielectric-dependent PBE0, 6 runs (112 atoms): 279 to 484 s each on 16 vCPUs (AMD EPYC, Intel Xeon).", "melt and quench of the insulator on the channel with PET-MAD, 10 runs (289 atoms): 643 to 2,499 s each on 16 vCPUs (AMD EPYC, Intel Xeon).", "r²SCAN relaxation of the stack in the DFT code, 10 runs (379 atoms): 356 to 819 s each on 16 vCPUs (AMD EPYC, Intel Xeon)."]}